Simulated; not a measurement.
{"formula": "AgCuZnSiTe4", "space_group": "I-4", "property": "point defect", "of": {"defect": "Yb on Ag's site"}, "method": {"name": "r²SCAN+rVV10 supercell at one k-point, searched from several starting structures in PBEsol, corrected for its size, and set against HSE06's band edges", "program": "VASP 6.6.1, with our DFT code for the band edges and the permittivity, and pydefect 0.10.1 for the correction", "known_error": "Levels of a 4f shell weren't checked against measurement, but in r²SCAN Eu's lay 1.1 and 2.9 eV nearer the valence band, in two crystals, than an empirical model of spectra puts them; formation energies were 0.5 eV off for Schottky and Frenkel pairs, nearly all in halides, and a like calculation of neutral oxygen vacancies was 0.8 eV off."}, "notes": ["Where Yb has a partly filled d or f shell, its levels are less sure, since r²SCAN misplaces such a shell. Spin–orbit coupling is left out, though it is strong in the f shell of Yb.", "Only the nearest neighbours are listed, so longer bonds may be left out.", "The remaining notes are on the crystal's structure and ground state.", "The ground state's two gaps alone don't show whether spin–orbit coupling has inverted the bands.", "r²SCAN+rVV10 puts Cu's and Ag's filled d levels too high, so such a compound's gap is typically 0.6 to 1.1 eV too narrow, and can close.", "With spin–orbit coupling a gap in r²SCAN+rVV10 is usually too narrow, unless the bands are inverted, so it needn't be nearer the real one than the gap without."], "caution": "Some of these results are doubtful; see the notes after them.", "values": {"stable_charges": null, "transition_levels": null, "formation_energy_with_fermi_level_at_valence_band_top_eV": null, "formation_energy_with_fermi_level_in_mid_gap_eV": null}, "structure": {"cell": {"a": 6.038, "c": 12.176}, "sites": [["Ag", "2a", 0, 0, 0], ["Cu", "2b", 0, 0, 0.5], ["Zn", "2c", 0, 0.5, 0.25], ["Si", "2d", 0, 0.5, 0.75], ["Te", "8g", 0.228, 0.2461, 0.6266]], "relaxed_in": "r²SCAN+rVV10", "starting_structure": "a calculated one from the Open Quantum Materials Database"}, "ground_state": {"method": "r²SCAN+rVV10", "program": "our DFT code", "energy_above_hull_meV_per_atom": 28, "magnetic_order": "none"}, "notes_on_the_results": {"notes": ["Charges from +2 to −1 were calculated, in a supercell of 48 atoms whose images lie 11.3 Å apart. There, at one mean-value k-point, away from Γ, VASP relaxed 15 defect structures with PBEsol, and then, with r²SCAN+rVV10, the best at each charge that the defect held. A relaxation stops, often at its first step in the second functional, once it is predicted to gain under 4 meV more in the first or 8 meV in the second, and that gain is counted. One that runs out of steps may have up to 50 meV left. The size correction (after Kumagai and Oba) uses a static permittivity of 11.1 to 11.9 by axis, from our DFT code's perturbation theory with r²SCAN. That functional gives this crystal a direct gap of only 0.48 eV, so the permittivity is a rough one, from a coarse k-mesh that avoids the points of high symmetry.", "The band edges are HSE06's, by our DFT code, 1.0 eV apart. Aligned by the mean electrostatic potential, HSE06's valence-band top lies 0.36 eV below r²SCAN+rVV10's, and its conduction-band bottom 0.16 eV above r²SCAN+rVV10's, whose gap is 0.46 eV with the supercell's settings. These values leave out spin–orbit coupling, which narrows the ground state's gap by 0.17 eV. Unless it is said below, a deep level stays put while those edges move, so its depth changes by that edge's shift.", "The defect's levels aren't settled, since at a charge of −1 a run didn't finish or didn't settle.", "The study goes on without counting those runs of the defect, so none of the numbers below is settled. That leaves no calculated state at a charge of −1, though one there may be stable. It may lie far lower, so any formation energy below may be far too high, and any charge beyond those that were calculated is a guess. As the Fermi level rises through the gap, the defect's charge goes from +1 to 0. (+1/0) isn't settled: at a charge of 0, not every starting structure settled in the search for a distortion that traps its electron. It isn't known whether the defect can turn negative.", "At a charge of +1, it has 4 Te at 2.94 Å, where Ag had 4 Te at 2.72 Å.", "Formation energy, not settled: 2.13 eV with the Fermi level in mid-gap (1.63 eV at the valence-band top and 2.60 eV or less at the conduction-band bottom), under the conditions of growth that favour the defect most, with chemical potentials, counted from the elements at 0 K, of −3.85 eV for Yb and −0.12 eV for Ag, in equilibrium with solid Si₂Te₃ from our own calculations, solid SiTe₂ (structure by analogy), solid Ag₈SiTe₆ from Alexandria and solid Yb₅Te₆ from our own calculations. These energies put the crystal 28 meV per atom above its competing phases of other formulas, which is within the functional's error, so it is taken as level with them, which narrows the chemical potentials' range or fixes them.", "These further numbers aren't settled. By r²SCAN+rVV10's own states, at +2, +1 and 0, (+1/0) lies 0.32 eV inside the conduction band. A carrier in a wide orbital is counted from its band edge there, and moves with it from r²SCAN to HSE06. The energy of so spread an electron depends on the cell. At its one k-point, the perfect crystal's lowest empty level lies 0.50 eV above the conduction-band bottom."]}, "run_times": {"this_property": ["Our DFT code, r²SCAN single point, 2 runs (8 atoms): 7 s (4×4×4 k-mesh) and 31 s (200 k-points) on 4 vCPUs (Intel Xeon).", "Our DFT code, r²SCAN single point with band energies, 3 runs (8 atoms): from 6 s (5×5×5 k-mesh, bands at 3 k-points) to 46 s (5×5×5 k-mesh, bands at 97 k-points) on 4 vCPUs, summing to 63 s.", "Our DFT code, HSE06 single point with band energies (8 atoms, 75 k-points, bands at 2 k-points): 2.1 min on 16 vCPUs (AMD EPYC).", "Our DFT code, HSE06 single point (8 atoms, 75 k-points): 58 s on 16 vCPUs (AMD EPYC).", "Our DFT code, r²SCAN DFPT permittivity and Born charges with their ground state (8 atoms, 4×4×4 k-mesh): 3.7 min on 16 vCPUs (AMD EPYC).", "Our DFT code, r²SCAN DFPT Γ-point phonons with their ground state (8 atoms, 4×4×4 k-mesh): 13 min on 16 vCPUs (AMD EPYC).", "pydefect, finite-size charge corrections, 15 runs: 2 to 3 s each on 4 vCPUs (AMD EPYC), summing to 36 s.", "Its runs, timed or not, include those on the perfect crystal, and any on an element, but not those behind its hull of competing phases."]}}